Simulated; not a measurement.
{"formula": "ScPd3Pt", "space_group": "C2/m", "property": "relaxed structure and formation energy", "method": {"name": "r²SCAN", "program": "our DFT code", "known_error": "On alloys and other crystals with few anions or none in our tests, it missed measured formation enthalpies by 0.05 eV per atom and volumes by 1.5% on average. Its competing phases and elements may have used any of our builds. Put on one zero, their energies agreed within 0.13 meV per atom in nine of ten, but about one magnetic run in fifty ended in another state."}, "notes": ["A learned potential took the relaxation's first steps, and DFT finished it. No distortion of lower symmetry was looked for, except any that an order of spins or orbitals brings, so the crystal may be unstable against one.", "The values with spin–orbit coupling rest on a further run, with no atom moved. All the others leave it out. In our tests on six compounds, our DFT code and VASP differed by 0.01 eV per atom on average in the coupling's effect on the formation energy.", "The hull is built from a list of measured and predicted phases of these elements, in the same method. Most of those were relaxed by a learned potential and then loosely by DFT, which in a few left the potential's cell as it was.", "In our tests the cohesive energies of 22 transition metals missed by 0.4 eV per atom on average, and a compound carries its elements' errors in proportion.", "The states at the Fermi level are averaged over about 0.1 eV.", "A label such as Pd1 counts that element's sites, in the structure's order.", "The formation energy is relative to hcp Sc (ferromagnetic in r²SCAN, unlike the real metal; the moments lower that metal by about 40 meV per Sc atom), fcc Pd (ferromagnetic in r²SCAN, unlike the real metal; the moments lower that metal by about 10 meV per Pd atom) and fcc Pt.", "Our list of phases has no other structure of this formula, so none was compared."], "structure": {"cell": {"a": 14.488, "b": 3.964, "c": 5.612, "beta": 101.58}, "sites": [["Sc", "4i", 0.1121, 0, 0.056], ["Pd", "4i", 0.1, 0, 0.5503], ["Pd", "4i", 0.3018, 0, 0.6513], ["Pd", "4i", 0.4991, 0, 0.7495], ["Pt", "4i", 0.3044, 0, 0.157]], "relaxed_in": "r²SCAN", "before_relaxation": {"source": "a calculated one from the Alexandria database", "space_group": "C2/m", "cell": {"a": 14.569, "b": 4.007, "c": 5.657, "beta": 101.53}, "sites": [["Sc", "4i", 0.1117, 0, 0.0555], ["Pd", "4i", 0.0999, 0, 0.5505], ["Pd", "4i", 0.3013, 0, 0.6517], ["Pd", "4i", 0.4992, 0, 0.7496], ["Pt", "4i", 0.3042, 0, 0.1566]]}}, "values": {"formation_energy_eV_per_atom": -0.685, "energy_above_hull_meV_per_atom": 95, "cohesive_energy_eV_per_atom": 5.09, "band_gap_eV": 0.0, "states_at_fermi_level_per_eV_per_atom": 0.55, "unenhanced_sommerfeld_coefficient_mJ_per_K2_per_mol_of_atoms": 1.3, "density_g_per_cm3": 11.77, "volume_Å3_per_atom": 15.79, "magnetic_order": "none", "formation_energy_with_spin_orbit_eV_per_atom": -0.674, "band_gap_with_spin_orbit_eV": 0.0, "states_at_fermi_level_with_spin_orbit_per_eV_per_atom": 0.54, "dimensions_of_bonding": 3, "is_polar": false, "nearest_neighbours_Å": {"Sc–Pd": 2.71, "Sc–Pt": 2.72, "Pd–Pt": 2.76}, "neighbours": {"Sc": "8 Pd at 2.71 to 2.90 Å, 3 Pt (2 at 2.72 and 1 at 2.73 Å) and 1 Sc at 3.18 Å [cuboctahedron]", "Pd1": "2 Pt at 2.76 Å, 8 Pd at 2.80 to 2.86 Å and 2 Sc at 2.81 and 2.82 Å [cuboctahedron]", "Pd2": "2 Sc at 2.71 Å, 4 Pt (1 at 2.78, 1 at 2.83 and 2 at 2.85 Å) and 6 Pd at 2.80 to 2.86 Å [cuboctahedron]", "Pd3": "1 Pt at 2.79 Å, 7 Pd (3 at 2.80, 2 at 2.81 and 2 at 2.82 Å) and 4 Sc at 2.90 Å [cuboctahedron]", "Pt": "3 Sc (2 at 2.72 and 1 at 2.73 Å), 7 Pd at 2.76 to 2.85 Å and 2 Pt at 2.90 Å [cuboctahedron]"}, "lowest_mixture_of_other_formulas": [{"formula": "ScPd5", "space_group": "Cmmm", "share_of_atoms": 0.6, "formation_energy_eV_per_atom": -0.607, "structure_is_from": "OQMD"}, {"formula": "ScPdPt2", "space_group": "P4/mmm", "share_of_atoms": 0.4, "formation_energy_eV_per_atom": -1.041, "structure_is_from": "Alexandria"}], "energy_above_that_mixture_meV_per_atom": 95}, "notes_on_the_results": {"notes": ["No lower state came from starting with parallel or opposed spins."]}, "run_times": {"relaxation_and_ground_state": ["The learned potential PET-MAD, first guess at the structure, which DFT may not use (10 atoms): 11 s on 4 vCPUs (Intel Xeon).", "Our DFT code, r²SCAN single point, 4 runs (10 atoms): from 15 s (240 k-points, light settings) to 23 s (72 k-points, spin-polarised) on 4 vCPUs (Intel Xeon), summing to 72 s.", "Our DFT code, r²SCAN single point, 9 runs: from 5 s (10 atoms, 200 k-points, spin-polarised, light settings) to 37 s (20 atoms, 120 k-points, spin-polarised, light settings) on 16 vCPUs, summing to 1.7 min.", "Our DFT code, r²SCAN relaxation (10 atoms, 240 k-points, 5 steps): 12 s on 16 vCPUs (AMD EPYC).", "Our DFT code, r²SCAN single point with band energies (10 atoms, 280 k-points, bands at 404 k-points): 16 s on 16 vCPUs (AMD EPYC).", "Our DFT code, r²SCAN single point with density of states (10 atoms, 135 k-points, 1,080-point k-mesh for the density of states): 8 s on 16 vCPUs (AMD EPYC).", "Our DFT code, r²SCAN+SOC single point with density of states (10 atoms, 135 k-points, 1,080-point k-mesh for the density of states): 90 s on 16 vCPUs (Intel Xeon).", "Together these used 66 vCPU-minutes."]}}